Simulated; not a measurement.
{"formula": "Fe2Pd8Ge", "space_group": "C2/m", "property": "magnetic ground state among collinear orders", "method": {"name": "r²SCAN", "program": "dft", "known_error": "On metals of V to Ni other than oxides and halides in our tests, it told rightly whether a magnet has a net moment or is an antiferromagnet in 82 of 96, made strong magnets' net moments 14% too large on average, and gave moments to 13 of 22 that have no magnetic order. Its competing phases and elements may have used any of our builds. Put on one zero, their energies agreed within 0.13 meV per atom in nine of ten, but about one magnetic run in fifty ended in another state."}, "notes": ["The moments are spins alone, and a site's is that within a sphere whose radius is about 0.4 of its atom's shortest bond.", "A label such as Pd1 counts that element's sites, in the structure's order.", "Moments that are too large can reverse the polarisation's sign, as they do in iron.", "r²SCAN puts the magnetic metals Cr, Fe and Co too low in energy beside many of their compounds, so one that has been made can seem unstable, most of all where that element is among its competing phases.", "In our tests r²SCAN made most magnetic metals' net moments too large, a few by over half. A weak moment can be several times too large, and even a large one may not be real."], "caution": "Some of these results are doubtful; see the notes after them.", "structure": {"cell": {"a": 13.766, "b": 4.017, "c": 5.966, "beta": 103.72}, "sites": [["Fe", "4i", 0.2819, 0, 0.346], ["Pd", "4i", 0.0973, 0, 0.4622], ["Pd", "4i", 0.175, 0, 0.9273], ["Pd", "4i", 0.3424, 0, 0.7778], ["Pd", "4i", 0.4608, 0, 0.248], ["Ge", "2a", 0, 0, 0]], "relaxed_in": "r²SCAN", "starting_structure": "a calculated one from the Alexandria database"}, "values": {"magnetic_order": "ferromagnetic", "kind_of_order_is_decided_in_this_method": true, "net_moment_μB_per_formula_unit": 8.34, "magnetisation_T": 0.61, "site_moments_μB": {"Fe": 3.49, "Pd1": 0.2, "Pd2": 0.21, "Pd3": 0.29, "Pd4": 0.11}, "spin_polarisation_at_fermi_level_percent": -42, "list_of_orders": [{"order": "parallel spins", "energy_meV_per_magnetic_atom": 0}, {"order": "spins opposed in none of the Fe–Fe pairs at 2.99 Å, none at 4.49 Å and half at 5.85 Å", "energy_meV_per_magnetic_atom": 15.8}, {"order": "spins opposed in none of the Fe–Fe pairs at 2.99 Å, none at 4.49 Å and all at 5.85 Å", "energy_meV_per_magnetic_atom": 28}, {"order": "spins opposed in none of the Fe–Fe pairs at 2.99 Å, all at 4.49 Å and none at 5.85 Å", "energy_meV_per_magnetic_atom": 33}, {"order": "spins opposed in all of the Fe–Fe pairs at 2.99 Å, none at 4.49 Å and none at 5.85 Å", "energy_meV_per_magnetic_atom": 76}]}, "ground_state": {"method": "r²SCAN", "program": "dft", "energy_above_hull_meV_per_atom": 44}, "notes_on_the_results": {"notes": ["By their coarse meshes of k-points, the list's energies can be several meV off.", "The polarisation is averaged over about 0.1 eV, and is negative since it favours the minority spin.", "This is the lowest state found from 14 collinear starts. The list's distances and energies, per Fe, are from rougher runs with fewer k-points, on the structure relaxed from parallel spins. With the full k-points, and relaxed only where that promised a gain, the best other state of short period (spins opposed in none of the pairs at 2.99 Å, none at 4.49 Å and all at 5.85 Å) lies 29 meV per Fe higher. An order that turns over less often, as with two layers up and two down, or unevenly, as with one spin in four, lies closer to parallel spins, at +14.7 meV per Fe with the full k-points, but isn't counted as the best other state. The list leaves out further states, from +39 up."]}}